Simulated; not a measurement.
{"series": "A dangling bond takes a halogen from a molecule (the etchant: CH₃F; the atom's end groups: none; the atom's bonds to the solid: 3)", "what_changes": "the surface and its site", "about": "These values are gathered from the members' own records, and the series may have further members that aren't given here. A pair of members is compared in the methods that have both. The methods disagree on it if two put it in opposite orders, each by more than any stated margin, and it's otherwise too close to tell if one is within that margin. Signs are counted likewise. A percentage is null where the mean size is within the margin. Agreement between methods doesn't show that they're right.", "quantities": [{"quantity": "the barrier from the lowest earlier minimum on the surface to the saddle, in eV", "methods_and_checks": ["Plane-wave PAW DFT on slabs in VASP 6.6.1, with no zero-point terms. A learned potential proposed the structures, r²SCAN+rVV10 converged them, and any other method is a single point on those. For five abstractions of H from silanes and germane by H or Br atoms in the gas, whose measured activation energies are 0.03 to 0.22 eV, r²SCAN+rVV10 and HSE06-D3(BJ) gave no barrier, and CCSD(T) on r²SCAN+rVV10's paths was 67% too low, so all missed our mark. These checks, and any counts of repeated searches, are from calculations in our DFT code, another code. The quickest 26 of 28 steps that were searched afresh in both codes had the same sort of outcome, though in one a search found only a part of the path. Their r²SCAN+rVV10 barriers and other energies differed by a mean 0.018 eV (under 2%), and by at most 0.05 eV but for two reaction energies (0.13 and 0.28 eV), whose searches probably found different products. The other 2 weren't compared. RPBE has no dispersion term, so can put a state that dispersion binds, as it does a large adsorbed molecule, far too high. The methods' agreement is therefore also counted without it. A value “on a cluster” is a hybrid's on the slab, corrected to the named method on a cluster that is cut from it, and so isn't independent of that hybrid's."], "members": [{"member": "4H-SiC(0001), with one H on each top Si atom; site 1; (*C)₃Si", "note": "Its own record lists a doubt.", "r²SCAN+rVV10": 0.57, "CCSD(T) on a cluster": 0.88, "HSE06-D3(BJ)": 0.73, "rev-vdW-DF2": 0.43, "RPBE": 0.67, "ωB97M-V on a cluster": 0.72}, {"member": "Ge(100)-(2×1), with one H on each dimer atom; site 1; (*Ge)₂(*GeH)Ge", "note": "Its own record lists a doubt.", "r²SCAN+rVV10": 1.04, "CCSD(T) on a cluster": 1.47, "HSE06-D3(BJ)": 1.26, "rev-vdW-DF2": 0.91, "RPBE": 0.82, "ωB97M-V on a cluster": 1.43}, {"member": "Ge(110), with one H on each top Ge atom; site 1; (*Ge)(*GeH)₂Ge", "note": "Its own record lists a doubt.", "r²SCAN+rVV10": 0.98, "CCSD(T) on a cluster": 1.35, "HSE06-D3(BJ)": 1.21, "rev-vdW-DF2": 0.89, "RPBE": 0.97, "ωB97M-V on a cluster": 1.34}, {"member": "Ge(111), with one H on each top Ge atom; site 1; (*Ge)₃Ge", "note": "Its own record lists a doubt.", "r²SCAN+rVV10": 0.96, "CCSD(T) on a cluster": 1.35, "HSE06-D3(BJ)": 1.2, "rev-vdW-DF2": 0.84, "RPBE": 0.84, "ωB97M-V on a cluster": 1.35}, {"member": "Si(100)-(2×1), with one Cl on each dimer atom; site 1; (*Si)₂(*SiCl)Si", "note": "Its own record lists a doubt.", "r²SCAN+rVV10": 0.51, "HSE06-D3(BJ)": 0.75, "rev-vdW-DF2": 0.41, "RPBE": 0.65}, {"member": "Si(100)-(2×1), with one H on each dimer atom; site 1; (*Si)₂(*SiH)Si", "note": "Its own record lists a doubt.", "r²SCAN+rVV10": 0.8, "CCSD(T) on a cluster": 1.12, "HSE06-D3(BJ)": 1.0, "rev-vdW-DF2": 0.66, "RPBE": 0.72, "ωB97M-V on a cluster": 1.02}, {"member": "Si(110), with one H on each top Si atom; site 1; (*Si)(*SiH)₂Si", "note": "Its own record lists a doubt.", "r²SCAN+rVV10": 0.76, "CCSD(T) on a cluster": 1.13, "HSE06-D3(BJ)": 1.0, "rev-vdW-DF2": 0.63, "RPBE": 0.73, "ωB97M-V on a cluster": 1.01}, {"member": "Si(111), with one H on each top Si atom; site 1; (*Si)₃Si", "note": "Its own record lists a doubt.", "r²SCAN+rVV10": 0.73, "CCSD(T) on a cluster": 1.11, "HSE06-D3(BJ)": 0.97, "rev-vdW-DF2": 0.59, "RPBE": 0.67, "ωB97M-V on a cluster": 0.99}, {"member": "Si₀.₅Ge₀.₅(100)-(2×1), with one H on each dimer atom; site 1; (*Ge)₂(*SiH)Ge", "note": "Its own record lists a doubt.", "r²SCAN+rVV10": 1.06, "CCSD(T) on a cluster": 1.46, "HSE06-D3(BJ)": 1.27, "rev-vdW-DF2": 0.92, "RPBE": 0.8, "ωB97M-V on a cluster": 1.43}], "agreement": {"margin": 0.03, "all methods but CCSD(T) on a cluster and RPBE and ωB97M-V on a cluster": {"on_each_member's_sign": {"agree": 9, "disagree": 0}, "on_each_pair's_order": {"agree": 28, "disagree": 0, "too_close_to_tell": 8}}, "all methods": {"on_each_member's_sign": {"agree": 9, "disagree": 0}, "on_each_pair's_order": {"agree": 24, "disagree": 3, "too_close_to_tell": 9}}, "HSE06-D3(BJ) against r²SCAN+rVV10": {"on_each_member's_sign": {"agree": 9, "disagree": 0}, "on_each_pair's_order": {"agree": 30, "disagree": 0, "too_close_to_tell": 6}, "mean_difference": 0.22, "mean_absolute_difference_as_percent_of_the_mean_size": 26.7, "mean_absolute_difference_in_changes_between_members_as_percent_of_their_mean_size": 12.1}, "rev-vdW-DF2 against r²SCAN+rVV10": {"on_each_member's_sign": {"agree": 9, "disagree": 0}, "on_each_pair's_order": {"agree": 29, "disagree": 0, "too_close_to_tell": 7}, "mean_difference": -0.126, "mean_absolute_difference_as_percent_of_the_mean_size": 15.2, "mean_absolute_difference_in_changes_between_members_as_percent_of_their_mean_size": 8.6}, "RPBE against r²SCAN+rVV10": {"on_each_member's_sign": {"agree": 9, "disagree": 0}, "on_each_pair's_order": {"agree": 25, "disagree": 3, "too_close_to_tell": 8}, "mean_difference": -0.06, "mean_absolute_difference_as_percent_of_the_mean_size": 13.8, "mean_absolute_difference_in_changes_between_members_as_percent_of_their_mean_size": 65.7}, "CCSD(T) on a cluster against r²SCAN+rVV10": {"on_each_member's_sign": {"agree": 8, "disagree": 0}, "on_each_pair's_order": {"agree": 23, "disagree": 0, "too_close_to_tell": 5}, "mean_difference": 0.371, "mean_absolute_difference_as_percent_of_the_mean_size": 43.0, "mean_absolute_difference_in_changes_between_members_as_percent_of_their_mean_size": 22.6}, "ωB97M-V on a cluster against r²SCAN+rVV10": {"on_each_member's_sign": {"agree": 8, "disagree": 0}, "on_each_pair's_order": {"agree": 23, "disagree": 0, "too_close_to_tell": 5}, "mean_difference": 0.299, "mean_absolute_difference_as_percent_of_the_mean_size": 34.6, "mean_absolute_difference_in_changes_between_members_as_percent_of_their_mean_size": 51.6}}}, {"quantity": "the largest rise on the whole way from the reactants to the products, any desorption included, in eV", "methods_and_checks": ["Plane-wave PAW DFT on slabs in VASP 6.6.1, with no zero-point terms. A learned potential proposed the structures, r²SCAN+rVV10 converged them, and any other method is a single point on those. For five abstractions of H from silanes and germane by H or Br atoms in the gas, whose measured activation energies are 0.03 to 0.22 eV, r²SCAN+rVV10 and HSE06-D3(BJ) gave no barrier, and CCSD(T) on r²SCAN+rVV10's paths was 67% too low, so all missed our mark. These checks, and any counts of repeated searches, are from calculations in our DFT code, another code. The quickest 26 of 28 steps that were searched afresh in both codes had the same sort of outcome, though in one a search found only a part of the path. Their r²SCAN+rVV10 barriers and other energies differed by a mean 0.018 eV (under 2%), and by at most 0.05 eV but for two reaction energies (0.13 and 0.28 eV), whose searches probably found different products. The other 2 weren't compared. RPBE has no dispersion term, so can put a state that dispersion binds, as it does a large adsorbed molecule, far too high. The methods' agreement is therefore also counted without it. A value “on a cluster” is a hybrid's on the slab, corrected to the named method on a cluster that is cut from it, and so isn't independent of that hybrid's."], "members": [{"member": "4H-SiC(0001), with one H on each top Si atom; site 1; (*C)₃Si", "note": "Its own record lists a doubt.", "r²SCAN+rVV10": 0.57, "CCSD(T) on a cluster": 0.88, "HSE06-D3(BJ)": 0.73, "rev-vdW-DF2": 0.43, "RPBE": 0.67, "ωB97M-V on a cluster": 0.72}, {"member": "Ge(100)-(2×1), with one H on each dimer atom; site 1; (*Ge)₂(*GeH)Ge", "note": "Its own record lists a doubt.", "r²SCAN+rVV10": 1.04, "CCSD(T) on a cluster": 1.47, "HSE06-D3(BJ)": 1.26, "rev-vdW-DF2": 0.91, "RPBE": 0.96, "ωB97M-V on a cluster": 1.43}, {"member": "Ge(110), with one H on each top Ge atom; site 1; (*Ge)(*GeH)₂Ge", "note": "Its own record lists a doubt.", "r²SCAN+rVV10": 0.98, "CCSD(T) on a cluster": 1.35, "HSE06-D3(BJ)": 1.21, "rev-vdW-DF2": 0.89, "RPBE": 1.05, "ωB97M-V on a cluster": 1.34}, {"member": "Ge(111), with one H on each top Ge atom; site 1; (*Ge)₃Ge", "note": "Its own record lists a doubt.", "r²SCAN+rVV10": 0.96, "CCSD(T) on a cluster": 1.35, "HSE06-D3(BJ)": 1.2, "rev-vdW-DF2": 0.84, "RPBE": 0.92, "ωB97M-V on a cluster": 1.35}, {"member": "Si(100)-(2×1), with one Cl on each dimer atom; site 1; (*Si)₂(*SiCl)Si", "note": "Its own record lists a doubt.", "r²SCAN+rVV10": 0.51, "HSE06-D3(BJ)": 0.75, "rev-vdW-DF2": 0.41, "RPBE": 0.69}, {"member": "Si(100)-(2×1), with one H on each dimer atom; site 1; (*Si)₂(*SiH)Si", "note": "Its own record lists a doubt.", "r²SCAN+rVV10": 0.8, "CCSD(T) on a cluster": 1.12, "HSE06-D3(BJ)": 1.0, "rev-vdW-DF2": 0.66, "RPBE": 0.89, "ωB97M-V on a cluster": 1.02}, {"member": "Si(110), with one H on each top Si atom; site 1; (*Si)(*SiH)₂Si", "note": "Its own record lists a doubt.", "r²SCAN+rVV10": 0.76, "CCSD(T) on a cluster": 1.13, "HSE06-D3(BJ)": 1.0, "rev-vdW-DF2": 0.63, "RPBE": 0.83, "ωB97M-V on a cluster": 1.01}, {"member": "Si(111), with one H on each top Si atom; site 1; (*Si)₃Si", "note": "Its own record lists a doubt.", "r²SCAN+rVV10": 0.73, "CCSD(T) on a cluster": 1.11, "HSE06-D3(BJ)": 0.97, "rev-vdW-DF2": 0.59, "RPBE": 0.77, "ωB97M-V on a cluster": 0.99}, {"member": "Si₀.₅Ge₀.₅(100)-(2×1), with one H on each dimer atom; site 1; (*Ge)₂(*SiH)Ge", "note": "Its own record lists a doubt.", "r²SCAN+rVV10": 1.06, "CCSD(T) on a cluster": 1.46, "HSE06-D3(BJ)": 1.27, "rev-vdW-DF2": 0.92, "RPBE": 0.96, "ωB97M-V on a cluster": 1.43}], "agreement": {"margin": 0.03, "all methods but CCSD(T) on a cluster and RPBE and ωB97M-V on a cluster": {"on_each_member's_sign": {"agree": 9, "disagree": 0}, "on_each_pair's_order": {"agree": 28, "disagree": 0, "too_close_to_tell": 8}}, "all methods": {"on_each_member's_sign": {"agree": 9, "disagree": 0}, "on_each_pair's_order": {"agree": 27, "disagree": 2, "too_close_to_tell": 7}}, "HSE06-D3(BJ) against r²SCAN+rVV10": {"on_each_member's_sign": {"agree": 9, "disagree": 0}, "on_each_pair's_order": {"agree": 30, "disagree": 0, "too_close_to_tell": 6}, "mean_difference": 0.22, "mean_absolute_difference_as_percent_of_the_mean_size": 26.7, "mean_absolute_difference_in_changes_between_members_as_percent_of_their_mean_size": 12.1}, "rev-vdW-DF2 against r²SCAN+rVV10": {"on_each_member's_sign": {"agree": 9, "disagree": 0}, "on_each_pair's_order": {"agree": 29, "disagree": 0, "too_close_to_tell": 7}, "mean_difference": -0.126, "mean_absolute_difference_as_percent_of_the_mean_size": 15.2, "mean_absolute_difference_in_changes_between_members_as_percent_of_their_mean_size": 8.6}, "RPBE against r²SCAN+rVV10": {"on_each_member's_sign": {"agree": 9, "disagree": 0}, "on_each_pair's_order": {"agree": 29, "disagree": 2, "too_close_to_tell": 5}, "mean_difference": 0.0367, "mean_absolute_difference_as_percent_of_the_mean_size": 10.4, "mean_absolute_difference_in_changes_between_members_as_percent_of_their_mean_size": 45.2}, "CCSD(T) on a cluster against r²SCAN+rVV10": {"on_each_member's_sign": {"agree": 8, "disagree": 0}, "on_each_pair's_order": {"agree": 23, "disagree": 0, "too_close_to_tell": 5}, "mean_difference": 0.371, "mean_absolute_difference_as_percent_of_the_mean_size": 43.0, "mean_absolute_difference_in_changes_between_members_as_percent_of_their_mean_size": 22.6}, "ωB97M-V on a cluster against r²SCAN+rVV10": {"on_each_member's_sign": {"agree": 8, "disagree": 0}, "on_each_pair's_order": {"agree": 23, "disagree": 0, "too_close_to_tell": 5}, "mean_difference": 0.299, "mean_absolute_difference_as_percent_of_the_mean_size": 34.6, "mean_absolute_difference_in_changes_between_members_as_percent_of_their_mean_size": 51.6}}}, {"quantity": "the saddle's energy from the gas, in eV", "methods_and_checks": ["Plane-wave PAW DFT on slabs in VASP 6.6.1, with no zero-point terms. A learned potential proposed the structures, r²SCAN+rVV10 converged them, and any other method is a single point on those. For five abstractions of H from silanes and germane by H or Br atoms in the gas, whose measured activation energies are 0.03 to 0.22 eV, r²SCAN+rVV10 and HSE06-D3(BJ) gave no barrier, and CCSD(T) on r²SCAN+rVV10's paths was 67% too low, so all missed our mark. These checks, and any counts of repeated searches, are from calculations in our DFT code, another code. The quickest 26 of 28 steps that were searched afresh in both codes had the same sort of outcome, though in one a search found only a part of the path. Their r²SCAN+rVV10 barriers and other energies differed by a mean 0.018 eV (under 2%), and by at most 0.05 eV but for two reaction energies (0.13 and 0.28 eV), whose searches probably found different products. The other 2 weren't compared. RPBE has no dispersion term, so can put a state that dispersion binds, as it does a large adsorbed molecule, far too high. The methods' agreement is therefore also counted without it. A value “on a cluster” is a hybrid's on the slab, corrected to the named method on a cluster that is cut from it, and so isn't independent of that hybrid's."], "members": [{"member": "4H-SiC(0001), with one H on each top Si atom; site 1; (*C)₃Si", "note": "Its own record lists a doubt.", "r²SCAN+rVV10": 0.44, "CCSD(T) on a cluster": 0.76, "HSE06-D3(BJ)": 0.6, "rev-vdW-DF2": 0.3, "RPBE": 0.7, "ωB97M-V on a cluster": 0.61}, {"member": "Ge(100)-(2×1), with one H on each dimer atom; site 1; (*Ge)₂(*GeH)Ge", "note": "Its own record lists a doubt.", "r²SCAN+rVV10": 0.82, "CCSD(T) on a cluster": 1.26, "HSE06-D3(BJ)": 1.06, "rev-vdW-DF2": 0.71, "RPBE": 0.96, "ωB97M-V on a cluster": 1.22}, {"member": "Ge(110), with one H on each top Ge atom; site 1; (*Ge)(*GeH)₂Ge", "note": "Its own record lists a doubt.", "r²SCAN+rVV10": 0.8, "CCSD(T) on a cluster": 1.2, "HSE06-D3(BJ)": 1.04, "rev-vdW-DF2": 0.72, "RPBE": 1.05, "ωB97M-V on a cluster": 1.19}, {"member": "Ge(111), with one H on each top Ge atom; site 1; (*Ge)₃Ge", "note": "Its own record lists a doubt.", "r²SCAN+rVV10": 0.81, "CCSD(T) on a cluster": 1.21, "HSE06-D3(BJ)": 1.06, "rev-vdW-DF2": 0.7, "RPBE": 0.92, "ωB97M-V on a cluster": 1.21}, {"member": "Si(100)-(2×1), with one Cl on each dimer atom; site 1; (*Si)₂(*SiCl)Si", "note": "Its own record lists a doubt.", "r²SCAN+rVV10": 0.31, "HSE06-D3(BJ)": 0.55, "rev-vdW-DF2": 0.2, "RPBE": 0.69}, {"member": "Si(100)-(2×1), with one H on each dimer atom; site 1; (*Si)₂(*SiH)Si", "note": "Its own record lists a doubt.", "r²SCAN+rVV10": 0.57, "CCSD(T) on a cluster": 0.93, "HSE06-D3(BJ)": 0.79, "rev-vdW-DF2": 0.44, "RPBE": 0.89, "ωB97M-V on a cluster": 0.82}, {"member": "Si(110), with one H on each top Si atom; site 1; (*Si)(*SiH)₂Si", "note": "Its own record lists a doubt.", "r²SCAN+rVV10": 0.58, "CCSD(T) on a cluster": 0.99, "HSE06-D3(BJ)": 0.83, "rev-vdW-DF2": 0.46, "RPBE": 0.83, "ωB97M-V on a cluster": 0.87}, {"member": "Si(111), with one H on each top Si atom; site 1; (*Si)₃Si", "note": "Its own record lists a doubt.", "r²SCAN+rVV10": 0.58, "CCSD(T) on a cluster": 0.97, "HSE06-D3(BJ)": 0.83, "rev-vdW-DF2": 0.44, "RPBE": 0.77, "ωB97M-V on a cluster": 0.85}, {"member": "Si₀.₅Ge₀.₅(100)-(2×1), with one H on each dimer atom; site 1; (*Ge)₂(*SiH)Ge", "note": "Its own record lists a doubt.", "r²SCAN+rVV10": 0.81, "CCSD(T) on a cluster": 1.26, "HSE06-D3(BJ)": 1.06, "rev-vdW-DF2": 0.7, "RPBE": 0.96, "ωB97M-V on a cluster": 1.22}], "agreement": {"margin": 0.03, "all methods but CCSD(T) on a cluster and RPBE and ωB97M-V on a cluster": {"on_each_member's_sign": {"agree": 9, "disagree": 0}, "on_each_pair's_order": {"agree": 27, "disagree": 0, "too_close_to_tell": 9}}, "all methods": {"on_each_member's_sign": {"agree": 9, "disagree": 0}, "on_each_pair's_order": {"agree": 25, "disagree": 4, "too_close_to_tell": 7}}, "HSE06-D3(BJ) against r²SCAN+rVV10": {"on_each_member's_sign": {"agree": 9, "disagree": 0}, "on_each_pair's_order": {"agree": 27, "disagree": 0, "too_close_to_tell": 9}, "mean_difference": 0.233, "mean_absolute_difference_as_percent_of_the_mean_size": 36.7, "mean_absolute_difference_in_changes_between_members_as_percent_of_their_mean_size": 12.5}, "rev-vdW-DF2 against r²SCAN+rVV10": {"on_each_member's_sign": {"agree": 9, "disagree": 0}, "on_each_pair's_order": {"agree": 27, "disagree": 0, "too_close_to_tell": 9}, "mean_difference": -0.117, "mean_absolute_difference_as_percent_of_the_mean_size": 18.4, "mean_absolute_difference_in_changes_between_members_as_percent_of_their_mean_size": 9.9}, "RPBE against r²SCAN+rVV10": {"on_each_member's_sign": {"agree": 9, "disagree": 0}, "on_each_pair's_order": {"agree": 25, "disagree": 0, "too_close_to_tell": 11}, "mean_difference": 0.228, "mean_absolute_difference_as_percent_of_the_mean_size": 35.8, "mean_absolute_difference_in_changes_between_members_as_percent_of_their_mean_size": 49.4}, "CCSD(T) on a cluster against r²SCAN+rVV10": {"on_each_member's_sign": {"agree": 8, "disagree": 0}, "on_each_pair's_order": {"agree": 19, "disagree": 0, "too_close_to_tell": 9}, "mean_difference": 0.396, "mean_absolute_difference_as_percent_of_the_mean_size": 58.6, "mean_absolute_difference_in_changes_between_members_as_percent_of_their_mean_size": 28.7}, "ωB97M-V on a cluster against r²SCAN+rVV10": {"on_each_member's_sign": {"agree": 8, "disagree": 0}, "on_each_pair's_order": {"agree": 19, "disagree": 0, "too_close_to_tell": 9}, "mean_difference": 0.322, "mean_absolute_difference_as_percent_of_the_mean_size": 47.7, "mean_absolute_difference_in_changes_between_members_as_percent_of_their_mean_size": 61.2}}}, {"quantity": "the adsorption energy, in eV", "methods_and_checks": ["Plane-wave PAW DFT on slabs in VASP 6.6.1, with no zero-point terms. A learned potential proposed the structures, r²SCAN+rVV10 converged them, and any other method is a single point on those. For five abstractions of H from silanes and germane by H or Br atoms in the gas, whose measured activation energies are 0.03 to 0.22 eV, r²SCAN+rVV10 and HSE06-D3(BJ) gave no barrier, and CCSD(T) on r²SCAN+rVV10's paths was 67% too low, so all missed our mark. These checks, and any counts of repeated searches, are from calculations in our DFT code, another code. The quickest 26 of 28 steps that were searched afresh in both codes had the same sort of outcome, though in one a search found only a part of the path. Their r²SCAN+rVV10 barriers and other energies differed by a mean 0.018 eV (under 2%), and by at most 0.05 eV but for two reaction energies (0.13 and 0.28 eV), whose searches probably found different products. The other 2 weren't compared. RPBE has no dispersion term, so can put a state that dispersion binds, as it does a large adsorbed molecule, far too high. The methods' agreement is therefore also counted without it. A value “on a cluster” is a hybrid's on the slab, corrected to the named method on a cluster that is cut from it, and so isn't independent of that hybrid's."], "members": [{"member": "4H-SiC(0001), with one H on each top Si atom; site 1; (*C)₃Si", "note": "Its own record lists a doubt.", "r²SCAN+rVV10": -0.13, "CCSD(T) on a cluster": -0.12, "HSE06-D3(BJ)": -0.12, "rev-vdW-DF2": -0.13, "RPBE": 0.03, "ωB97M-V on a cluster": -0.11}, {"member": "Ge(100)-(2×1), with one H on each dimer atom; site 1; (*Ge)₂(*GeH)Ge", "note": "Its own record lists a doubt.", "r²SCAN+rVV10": -0.23, "CCSD(T) on a cluster": -0.2, "HSE06-D3(BJ)": -0.21, "rev-vdW-DF2": -0.2, "RPBE": 0.14, "ωB97M-V on a cluster": -0.21}, {"member": "Ge(110), with one H on each top Ge atom; site 1; (*Ge)(*GeH)₂Ge", "note": "Its own record lists a doubt.", "r²SCAN+rVV10": -0.18, "CCSD(T) on a cluster": -0.15, "HSE06-D3(BJ)": -0.17, "rev-vdW-DF2": -0.17, "RPBE": 0.08, "ωB97M-V on a cluster": -0.15}, {"member": "Ge(111), with one H on each top Ge atom; site 1; (*Ge)₃Ge", "note": "Its own record lists a doubt.", "r²SCAN+rVV10": -0.15, "CCSD(T) on a cluster": -0.13, "HSE06-D3(BJ)": -0.14, "rev-vdW-DF2": -0.15, "RPBE": 0.08, "ωB97M-V on a cluster": -0.14}, {"member": "Si(100)-(2×1), with one Cl on each dimer atom; site 1; (*Si)₂(*SiCl)Si", "note": "Its own record lists a doubt.", "r²SCAN+rVV10": -0.2, "CCSD(T) on a cluster": -0.17, "HSE06-D3(BJ)": -0.2, "rev-vdW-DF2": -0.21, "RPBE": 0.04, "ωB97M-V on a cluster": -0.2}, {"member": "Si(100)-(2×1), with one H on each dimer atom; site 1; (*Si)₂(*SiH)Si", "note": "Its own record lists a doubt.", "r²SCAN+rVV10": -0.24, "CCSD(T) on a cluster": -0.2, "HSE06-D3(BJ)": -0.2, "rev-vdW-DF2": -0.22, "RPBE": 0.17, "ωB97M-V on a cluster": -0.2}, {"member": "Si(110), with one H on each top Si atom; site 1; (*Si)(*SiH)₂Si", "note": "Its own record lists a doubt.", "r²SCAN+rVV10": -0.17, "CCSD(T) on a cluster": -0.14, "HSE06-D3(BJ)": -0.16, "rev-vdW-DF2": -0.17, "RPBE": 0.1, "ωB97M-V on a cluster": -0.14}, {"member": "Si(111), with one H on each top Si atom; site 1; (*Si)₃Si", "note": "Its own record lists a doubt.", "r²SCAN+rVV10": -0.15, "CCSD(T) on a cluster": -0.13, "HSE06-D3(BJ)": -0.14, "rev-vdW-DF2": -0.15, "RPBE": 0.11, "ωB97M-V on a cluster": -0.14}, {"member": "Si₀.₅Ge₀.₅(100)-(2×1), with one H on each dimer atom; site 1; (*Ge)₂(*SiH)Ge", "note": "Its own record lists a doubt.", "r²SCAN+rVV10": -0.24, "CCSD(T) on a cluster": -0.2, "HSE06-D3(BJ)": -0.21, "rev-vdW-DF2": -0.22, "RPBE": 0.16, "ωB97M-V on a cluster": -0.21}], "agreement": {"margin": 0.03, "all methods but CCSD(T) on a cluster and RPBE and ωB97M-V on a cluster": {"on_each_member's_sign": {"agree": 9, "disagree": 0}, "on_each_pair's_order": {"agree": 17, "disagree": 0, "too_close_to_tell": 19}}, "all methods": {"on_each_member's_sign": {"agree": 0, "disagree": 8, "too_close_to_tell": 1}, "on_each_pair's_order": {"agree": 2, "disagree": 18, "too_close_to_tell": 16}}, "HSE06-D3(BJ) against r²SCAN+rVV10": {"on_each_member's_sign": {"agree": 9, "disagree": 0}, "on_each_pair's_order": {"agree": 19, "disagree": 0, "too_close_to_tell": 17}, "mean_difference": 0.0156, "mean_absolute_difference_as_percent_of_the_mean_size": 8.3, "mean_absolute_difference_in_changes_between_members_as_percent_of_their_mean_size": 26.7}, "rev-vdW-DF2 against r²SCAN+rVV10": {"on_each_member's_sign": {"agree": 9, "disagree": 0}, "on_each_pair's_order": {"agree": 18, "disagree": 0, "too_close_to_tell": 18}, "mean_difference": 0.00778, "mean_absolute_difference_as_percent_of_the_mean_size": 5.3, "mean_absolute_difference_in_changes_between_members_as_percent_of_their_mean_size": 30.0}, "CCSD(T) on a cluster against r²SCAN+rVV10": {"on_each_member's_sign": {"agree": 9, "disagree": 0}, "on_each_pair's_order": {"agree": 18, "disagree": 0, "too_close_to_tell": 18}, "mean_difference": 0.0278, "mean_absolute_difference_as_percent_of_the_mean_size": 14.8, "mean_absolute_difference_in_changes_between_members_as_percent_of_their_mean_size": 22.2}, "RPBE against r²SCAN+rVV10": {"on_each_member's_sign": {"agree": 0, "disagree": 8, "too_close_to_tell": 1}, "on_each_pair's_order": {"agree": 2, "disagree": 18, "too_close_to_tell": 16}, "mean_difference": 0.289, "mean_absolute_difference_as_percent_of_the_mean_size": 153.8, "mean_absolute_difference_in_changes_between_members_as_percent_of_their_mean_size": 197.8}, "ωB97M-V on a cluster against r²SCAN+rVV10": {"on_each_member's_sign": {"agree": 9, "disagree": 0}, "on_each_pair's_order": {"agree": 19, "disagree": 0, "too_close_to_tell": 17}, "mean_difference": 0.0211, "mean_absolute_difference_as_percent_of_the_mean_size": 11.2, "mean_absolute_difference_in_changes_between_members_as_percent_of_their_mean_size": 30.0}}}, {"quantity": "the reaction energy, in eV", "methods_and_checks": ["Plane-wave PAW DFT on slabs in VASP 6.6.1, with no zero-point terms. A learned potential proposed the structures, r²SCAN+rVV10 converged them, and any other method is a single point on those. For five abstractions of H from silanes and germane by H or Br atoms in the gas, whose measured activation energies are 0.03 to 0.22 eV, r²SCAN+rVV10 and HSE06-D3(BJ) gave no barrier, and CCSD(T) on r²SCAN+rVV10's paths was 67% too low, so all missed our mark. These checks, and any counts of repeated searches, are from calculations in our DFT code, another code. The quickest 26 of 28 steps that were searched afresh in both codes had the same sort of outcome, though in one a search found only a part of the path. Their r²SCAN+rVV10 barriers and other energies differed by a mean 0.018 eV (under 2%), and by at most 0.05 eV but for two reaction energies (0.13 and 0.28 eV), whose searches probably found different products. The other 2 weren't compared. RPBE has no dispersion term, so can put a state that dispersion binds, as it does a large adsorbed molecule, far too high. The methods' agreement is therefore also counted without it. A value “on a cluster” is a hybrid's on the slab, corrected to the named method on a cluster that is cut from it, and so isn't independent of that hybrid's."], "members": [{"member": "4H-SiC(0001), with one H on each top Si atom; site 1; (*C)₃Si", "note": "Its own record lists a doubt.", "r²SCAN+rVV10": -1.87, "CCSD(T) on a cluster": -1.92, "HSE06-D3(BJ)": -1.68, "rev-vdW-DF2": -1.51, "RPBE": -1.41, "ωB97M-V on a cluster": -1.89}, {"member": "Ge(100)-(2×1), with one H on each dimer atom; site 1; (*Ge)₂(*GeH)Ge", "note": "Its own record lists a doubt.", "r²SCAN+rVV10": -0.08, "CCSD(T) on a cluster": 0.02, "HSE06-D3(BJ)": 0.13, "rev-vdW-DF2": 0.21, "RPBE": 0.17, "ωB97M-V on a cluster": 0.09}, {"member": "Ge(110), with one H on each top Ge atom; site 1; (*Ge)(*GeH)₂Ge", "note": "Its own record lists a doubt.", "r²SCAN+rVV10": -0.11, "CCSD(T) on a cluster": -0.01, "HSE06-D3(BJ)": 0.09, "rev-vdW-DF2": 0.18, "RPBE": 0.17, "ωB97M-V on a cluster": 0.05}, {"member": "Ge(111), with one H on each top Ge atom; site 1; (*Ge)₃Ge", "note": "Its own record lists a doubt.", "r²SCAN+rVV10": -0.11, "CCSD(T) on a cluster": -0.01, "HSE06-D3(BJ)": 0.09, "rev-vdW-DF2": 0.17, "RPBE": 0.15, "ωB97M-V on a cluster": 0.05}, {"member": "Si(100)-(2×1), with one Cl on each dimer atom; site 1; (*Si)₂(*SiCl)Si", "note": "Its own record lists a doubt.", "r²SCAN+rVV10": -0.99, "CCSD(T) on a cluster": -0.91, "HSE06-D3(BJ)": -0.73, "rev-vdW-DF2": -0.7, "RPBE": -0.69, "ωB97M-V on a cluster": -0.87}, {"member": "Si(100)-(2×1), with one H on each dimer atom; site 1; (*Si)₂(*SiH)Si", "note": "Its own record lists a doubt.", "r²SCAN+rVV10": -1.04, "CCSD(T) on a cluster": -0.99, "HSE06-D3(BJ)": -0.8, "rev-vdW-DF2": -0.77, "RPBE": -0.77, "ωB97M-V on a cluster": -0.95}, {"member": "Si(110), with one H on each top Si atom; site 1; (*Si)(*SiH)₂Si", "note": "Its own record lists a doubt.", "r²SCAN+rVV10": -1.03, "CCSD(T) on a cluster": -0.97, "HSE06-D3(BJ)": -0.78, "rev-vdW-DF2": -0.77, "RPBE": -0.73, "ωB97M-V on a cluster": -0.93}, {"member": "Si(111), with one H on each top Si atom; site 1; (*Si)₃Si", "note": "Its own record lists a doubt.", "r²SCAN+rVV10": -1.04, "CCSD(T) on a cluster": -0.98, "HSE06-D3(BJ)": -0.79, "rev-vdW-DF2": -0.78, "RPBE": -0.76, "ωB97M-V on a cluster": -0.94}, {"member": "Si₀.₅Ge₀.₅(100)-(2×1), with one H on each dimer atom; site 1; (*Ge)₂(*SiH)Ge", "note": "Its own record lists a doubt.", "r²SCAN+rVV10": -0.08, "CCSD(T) on a cluster": 0.02, "HSE06-D3(BJ)": 0.12, "rev-vdW-DF2": 0.18, "RPBE": 0.15, "ωB97M-V on a cluster": 0.09}], "agreement": {"margin": 0.03, "all methods but CCSD(T) on a cluster and RPBE and ωB97M-V on a cluster": {"on_each_member's_sign": {"agree": 5, "disagree": 4}, "on_each_pair's_order": {"agree": 27, "disagree": 0, "too_close_to_tell": 9}}, "all methods": {"on_each_member's_sign": {"agree": 5, "disagree": 4}, "on_each_pair's_order": {"agree": 27, "disagree": 0, "too_close_to_tell": 9}}, "HSE06-D3(BJ) against r²SCAN+rVV10": {"on_each_member's_sign": {"agree": 5, "disagree": 4}, "on_each_pair's_order": {"agree": 27, "disagree": 0, "too_close_to_tell": 9}, "mean_difference": 0.222, "mean_absolute_difference_as_percent_of_the_mean_size": 31.5, "mean_absolute_difference_in_changes_between_members_as_percent_of_their_mean_size": 4.4}, "rev-vdW-DF2 against r²SCAN+rVV10": {"on_each_member's_sign": {"agree": 5, "disagree": 4}, "on_each_pair's_order": {"agree": 27, "disagree": 0, "too_close_to_tell": 9}, "mean_difference": 0.284, "mean_absolute_difference_as_percent_of_the_mean_size": 40.3, "mean_absolute_difference_in_changes_between_members_as_percent_of_their_mean_size": 4.4}, "CCSD(T) on a cluster against r²SCAN+rVV10": {"on_each_member's_sign": {"agree": 5, "disagree": 0, "too_close_to_tell": 4}, "on_each_pair's_order": {"agree": 27, "disagree": 0, "too_close_to_tell": 9}, "mean_difference": 0.0667, "mean_absolute_difference_as_percent_of_the_mean_size": 11.0, "mean_absolute_difference_in_changes_between_members_as_percent_of_their_mean_size": 6.8}, "RPBE against r²SCAN+rVV10": {"on_each_member's_sign": {"agree": 5, "disagree": 4}, "on_each_pair's_order": {"agree": 27, "disagree": 0, "too_close_to_tell": 9}, "mean_difference": 0.292, "mean_absolute_difference_as_percent_of_the_mean_size": 41.4, "mean_absolute_difference_in_changes_between_members_as_percent_of_their_mean_size": 9.0}, "ωB97M-V on a cluster against r²SCAN+rVV10": {"on_each_member's_sign": {"agree": 5, "disagree": 4}, "on_each_pair's_order": {"agree": 27, "disagree": 0, "too_close_to_tell": 9}, "mean_difference": 0.117, "mean_absolute_difference_as_percent_of_the_mean_size": 17.2, "mean_absolute_difference_in_changes_between_members_as_percent_of_their_mean_size": 9.2}}}]}